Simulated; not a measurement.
{"formula": "FeGe", "space_group": "P2_13", "property": "sound speeds, the Debye temperature, and rough estimates of the thermal conductivity", "method": {"name": "Christoffel's equation for sound, starting from the crystal as relaxed in MS2", "program": "VASP 6.6.1", "run_in": "MS2", "by_quantity": ["Debye temperature, longitudinal speed of sound, transverse speed of sound: MS2, from the elastic constants"], "in_general": "The elastic constants, from strained cells in the ground state's own method, give the speeds and the Debye temperature. Cahill's model gives the conductivity of a glass, and Slack's formula a rough one for the crystal, with no scattering calculated and the anharmonicity guessed from Poisson's ratio. In our test on 51 measured crystals, with r²SCAN's elastic constants, Slack's was typically off by a factor of 2.6, either way. The ground state's own program gives the stresses. Our own scripts fit the elastic constants to them, and apply the published formulas."}, "values": {"longitudinal_sound_speed_of_a_polycrystal_in_km/s": 5.95, "shear_sound_speed_of_a_polycrystal_in_km/s": 3.53, "Debye_mean_of_the_sound_speeds_in_km/s": 3.91, "highest_sound_speed_in_any_direction_in_km/s": 6.02, "lowest_sound_speed_in_any_direction_in_km/s": 3.39, "acoustic_impedance_of_a_polycrystal_in_MRayl": 52.3, "Debye_temperature_from_the_elastic_constants_in_K": 506, "least_lattice_thermal_conductivity_at_300_K_by_Cahill's_model_in_W/(m_K)": 1.16, "lattice_thermal_conductivity_at_300_K_by_Slack's_formula_in_W/(m_K)": 26.3}, "structure": {"cell": {"a": 4.597}, "sites": [["Fe", "4a", 0.114, 0.114, 0.114], ["Ge", "4a", 0.4095, 0.4095, 0.4095]], "relaxed_in": "MS2", "starting_structure": "a measured one from the Crystallography Open Database"}, "notes_on_the_results": {"notes": ["Sound, from the elastic constants by VASP's MS2: in a polycrystal 5.95 km/s lengthwise and 3.53 in shear, from a bulk modulus of 165 GPa, a shear modulus of 109 GPa and a density of 8.78 g/cm³. Its acoustic impedance is 52.3 MRayl.", "The three waves' speeds in km/s are 5.84, 3.62 and 3.62 along a. Over all directions they range from 3.39 to 6.02.", "Debye temperature: 506 K, from a mean speed of 3.91 km/s, which is over the single crystal's directions and weights the slowest waves most.", "Cahill's model gives 1.16 W/(m K) at 300 K for the conductivity that its lattice would have as a glass, which is roughly the least that it could have.", "Slack's formula gives 26 W/(m K) at 300 K, for 8 atoms in the primitive cell and a Grüneisen parameter of 1.40, which is only guessed from Poisson's ratio, 0.23. No scattering of phonons was calculated."]}, "run_times": {"this_calculation": ["The learned potential PET-OMat, finite-difference Hessian to precondition DFT's relaxation, 9 runs (16 atoms): 9 to 12 s each on 4 vCPUs, summing to 1.7 min.", "VASP, MS2 relaxation in a fixed cell for the elastic constants, 9 runs (16 atoms, 288 k-points, spin-polarised): from 48 min (2 steps) to 3.3 h (4 steps) on 32 vCPUs, summing to 15 h.", "Together these used 485 vCPU-hours."]}}